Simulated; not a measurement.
{"formula": "Ce4CO3", "space_group": "R-3m", "property": "magnetic ground state among collinear orders", "method": {"name": "r²SCAN", "program": "dft", "known_error": "On compounds of Ce, Yb and the actinides in our tests, it told rightly whether a magnet has a net moment or is an antiferromagnet in 29 of 41, and gave moments to 30 of 43 that have no magnetic order. Its competing phases and elements may have used any of our builds. Put on one zero, their energies agreed within 0.13 meV per atom in nine of ten, but about one magnetic run in fifty ended in another state."}, "notes": ["The moments are spins alone, and a site's is that within a sphere whose radius is about 0.4 of its atom's shortest bond.", "A label such as Ce1 counts that element's sites, in the structure's order.", "r²SCAN leaves the 4f electron of trivalent Ce at the Fermi level, which can make an insulator a metal. A partly filled 4f shell has several states in r²SCAN, and a calculation can end in one that is up to 0.1 eV per atom above the lowest.", "Without a U, r²SCAN can turn an insulating oxide or halide with moments into a metal.", "r²SCAN can give a metal moments that are too large, or that the real one lacks, and can choose the wrong order.", "The moment on Ce is the spin alone, without the orbital moment, which opposes the spin and is usually larger."], "caution": "Some of these results are doubtful; see the notes after them.", "values": {"magnetic_order": "antiferromagnetic", "kind_of_order_is_decided_in_this_method": true, "net_moment_μB_per_formula_unit": 0.0, "site_moments_μB": {"Ce1": [0.79, -0.79], "Ce2": [0.49, -0.49], "C": [0.03, -0.03]}, "list_of_orders": [{"order": "the ground state's order (spins opposed in 1/3 of the Ce1–Ce1 pairs at 3.55 Å, 2/3 of the Ce2–Ce2 pairs at 3.58 Å, 2/3 of the Ce1–Ce2 pairs at 3.60 Å, all of the Ce1–Ce1 pairs at 5.06 Å and none of the Ce1–Ce2 pairs at 5.09 Å)", "energy_meV_per_magnetic_atom": -13.0}, {"order": "spins opposed in all of the Ce1–Ce1 pairs at 3.55 Å, none of the Ce2–Ce2 pairs at 3.58 Å, all of the Ce1–Ce2 pairs at 3.60 Å, all of the Ce1–Ce1 pairs at 5.06 Å and all of the Ce1–Ce2 pairs at 5.09 Å", "energy_meV_per_magnetic_atom": -12.7}, {"order": "spins opposed in 2/3 of the Ce1–Ce1 pairs at 3.55 Å, 1/3 of the Ce2–Ce2 pairs at 3.58 Å, 2/3 of the Ce1–Ce2 pairs at 3.60 Å, none of the Ce1–Ce1 pairs at 5.06 Å and none of the Ce1–Ce2 pairs at 5.09 Å", "energy_meV_per_magnetic_atom": -11.9}, {"order": "spins opposed in none of the Ce1–Ce1 pairs at 3.55 Å, none of the Ce2–Ce2 pairs at 3.58 Å, all of the Ce1–Ce2 pairs at 3.60 Å, none of the Ce1–Ce1 pairs at 5.06 Å and all of the Ce1–Ce2 pairs at 5.09 Å", "energy_meV_per_magnetic_atom": 0}]}, "structure": {"cell": {"a": 3.602, "c": 34.914}, "sites": [["Ce", "6c", 0, 0, 0.1255], ["Ce", "6c", 0, 0, 0.375], ["C", "3a", 0, 0, 0], ["O", "3b", 0, 0, 0.5], ["O", "6c", 0, 0, 0.2467]], "relaxed_in": "r²SCAN", "starting_structure": "a calculated one from the Alexandria database"}, "ground_state": {"method": "r²SCAN", "program": "dft", "energy_above_hull_meV_per_atom": 37}, "notes_on_the_results": {"notes": ["By their coarse meshes of k-points, the list's energies can be several meV off.", "Spins are opposed in 1/3 of the Ce1–Ce1 pairs at 3.55 Å and in 2/3 of the Ce2–Ce2 pairs at 3.58 Å. The pairs that O bridges at over 140° are Ce–O–Ce at 5.05 Å (180°), all opposed; and Ce–O–Ce at 5.09 Å (176°), all parallel.", "This is the lowest state found from 19 collinear starts. The list's distances and energies, per Ce, are from rougher runs with fewer k-points, on the structure relaxed from parallel spins. With the two compared states relaxed and with the full k-points, this state lies 13.0 meV per Ce below the state that parallel spins led to. Some spins of a parallel start turned over by themselves, so there is no relaxed parallel state to compare with. The list leaves out further states, from −11.6 up."]}}